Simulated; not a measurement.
{"formula": "Fe2ZnC", "space_group": "R-3m", "property": "relaxed structure and formation energy", "method": {"name": "r²SCAN", "program": "dft", "known_error": "On magnetic metals in our tests, it missed measured formation enthalpies by 0.08 eV per atom and volumes by 2% on average. Its competing phases and elements may have used any of our builds. Put on one zero, their energies agreed within 0.13 meV per atom in nine of ten, but about one magnetic run in fifty ended in another state."}, "notes": ["A learned potential took the relaxation's first steps, and DFT finished it. No distortion of lower symmetry was looked for, except any that an order of spins or orbitals brings, so the crystal may be unstable against one.", "The hull is built from a list of measured and predicted phases of these elements, in the same method. Most of those were relaxed by a learned potential and then loosely by DFT, which in a few left the potential's cell as it was.", "In our tests the cohesive energies of 22 transition metals missed by 0.4 eV per atom on average, and a compound carries its elements' errors in proportion.", "The states at the Fermi level are averaged over about 0.1 eV.", "Our list of phases has no other structure of this formula, so none was compared.", "r²SCAN puts the magnetic metals Cr, Fe and Co too low in energy beside many of their compounds, so one that has been made can seem unstable, most of all where that element is among its competing phases. In our tests, the formation energies of CoSb, Co₂P, Zr₂Co, HfCo₂, FeGe, FeSi and Cr₃Si lay about 0.1 to 0.2 eV per atom above measured ones, but those of Pt's alloys with Cr or Fe (CrPt₃, FePt, FePt₃ and Fe₃Pt) lay about as far below.", "r²SCAN can give a metal moments that are too large, or that the real one lacks, and can choose the wrong order."], "values": {"formation_energy_eV_per_atom": 0.173, "energy_above_hull_meV_per_atom": 184, "cohesive_energy_eV_per_atom": 4.43, "band_gap_eV": 0.0, "states_at_fermi_level_per_eV_per_atom": 0.71, "unenhanced_sommerfeld_coefficient_mJ_per_K2_per_mol_of_atoms": 1.68, "density_g_per_cm3": 7.44, "volume_Å3_per_atom": 10.54, "magnetic_order": "antiferromagnetic", "kind_of_order_is_decided_in_this_method": true, "net_moment_μB_per_formula_unit": 0.0, "dimensions_of_bonding": 3, "is_polar": false, "nearest_neighbours_Å": {"Fe–C": 1.91, "Fe–Zn": 2.64}, "neighbours": {"Fe": "3 C at 1.91 Å, 9 Fe (3 at 2.62 and 6 at 2.79 Å) and 3 Zn at 2.64 Å", "Zn": "6 Fe at 2.64 Å and 6 Zn at 2.79 Å [cuboctahedron]", "C": "6 Fe at 1.91 Å [CFe₆ octahedron, angles 86 to 94°]"}, "lowest_mixture_of_other_formulas": [{"formula": "Fe", "share_of_atoms": 0.389}, {"formula": "Fe4Zn9", "space_group": "I-43m", "share_of_atoms": 0.361, "formation_energy_eV_per_atom": -0.031, "structure_is_from": "the Materials Project"}, {"formula": "C", "share_of_atoms": 0.25}], "energy_above_that_mixture_meV_per_atom": 184}, "structure": {"cell": {"a": 2.791, "c": 18.763}, "sites": [["Fe", "6c", 0, 0, 0.2217], ["Zn", "3a", 0, 0, 0], ["C", "3b", 0, 0, 0.5]], "relaxed_in": "r²SCAN", "before_relaxation": {"source": "a calculated one from the Alexandria database", "space_group": "R-3m", "cell": {"a": 2.813, "c": 18.781}, "sites": [["Fe", "6c", 0, 0, 0.2212], ["Zn", "3a", 0, 0, 0], ["C", "3b", 0, 0, 0.5]]}}, "notes_on_the_results": {"notes": ["Through its 3 C, Fe shares edges with 3 Fe, and corners with 9 Fe (Fe–C–Fe 94 to 180°). That count leaves out Zn.", "The formation energy is relative to ferromagnetic bcc Fe, hcp Zn and graphite."]}, "run_times": {"relaxation_and_ground_state": ["The learned potential PET-OMat, first guess at the structure, which DFT may not use (4 atoms): 8 s on 4 vCPUs (Intel Xeon).", "r²SCAN single point, 13 runs: from 6 s (4 atoms, 1,323 k-points, light settings) to 12 s (8 atoms, 675 k-points, spin-polarised, light settings) on 4 vCPUs (Intel Xeon), summing to 2.0 min.", "r²SCAN single point, 8 runs (spin-polarised): from 4 s (8 atoms, 800 k-points, light settings) to 12 s (8 atoms, 576 k-points, light settings) on 16 vCPUs, summing to 72 s.", "r²SCAN relaxation (4 atoms, 968 k-points, spin-polarised, 7 steps): 19 s on 4 vCPUs (Intel Xeon).", "r²SCAN relaxation, 4 runs (spin-polarised): from 9 s (8 atoms, 432 k-points, 8 steps) to 24 s (4 atoms, 5,776 k-points, 6 steps) on 16 vCPUs, summing to 58 s.", "r²SCAN single point with band energies (8 atoms, 1,323 k-points, bands at 266 k-points, spin-polarised): 10 s on 16 vCPUs (AMD EPYC).", "Together these used 47 vCPU-minutes."]}}